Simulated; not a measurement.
{"formula": "TeO2", "space_group": "P4_12_12", "property": "point defect", "of": {"defect": "Ni on Te's site"}, "method": {"name": "DD-RSH-CAM supercell at one k-point, with the atoms held where r²SCAN left them after a search in PBEsol, and corrected for its size", "program": "VASP 6.6.1, with our DFT code for the band gap and the permittivities, and pydefect 0.10.1 for the correction", "known_error": "Only four levels of V to Ni in semiconductors were checked, which were 0.5 eV from measured ones on average and up to 1.2."}, "notes": ["Charges from +4 to −4 were calculated, in a supercell of 48 atoms whose images lie 9.7 Å apart. There, at one mean-value k-point, away from Γ, VASP relaxed 43 defect structures with PBEsol, and then, with r²SCAN, the best at each charge that the defect held. A relaxation stops, often at its first step in the second functional, once it is predicted to gain under 4 meV more in the first or 8 meV in the second, and that gain is counted. One that runs out of steps may have up to 50 meV left. The size correction (after Kumagai and Oba) uses a static permittivity of 20 to 24 by axis.", "Only the nearest neighbours are listed, so longer bonds may be left out.", "In our tests on nine oxides of Zn, Cd or main-group metals, DD-RSH-CAM's gap was always wider than the measured one, by 0.7 eV on average. So this gap may be too wide, and levels may lie nearer one edge or both than is given.", "The remaining notes are on the crystal's structure and ground state.", "The gap in r²SCAN is typically 20 to 30% too narrow, by our tests."], "caution": "Some of these results are doubtful; see the notes after them.", "structure": {"cell": {"a": 4.845, "c": 7.704}, "sites": [["Te", "4a", 0.0299, 0.0299, 0], ["O", "8b", 0.1388, 0.262, 0.184]], "relaxed_in": "r²SCAN", "starting_structure": "a measured one from the Crystallography Open Database"}, "values": {"host_band_gap_eV": 4.91, "stable_charges": [3, -2], "transition_levels": [{"charges": "+3/-2", "above_valence_band_eV": 1.14, "below_conduction_band_eV": 3.77}]}, "ground_state": {"method": "r²SCAN", "program": "our DFT code", "energy_above_hull_meV_per_atom": 0, "magnetic_order": "none"}, "notes_on_the_results": {"notes": ["VASP then ran DD-RSH-CAM on ten of the defect's structures and on the perfect cell, with the atoms held. Those are the states that were stable in r²SCAN or might become so, and the hybrid hasn't tested any other charge. The valence-band top is the perfect cell's highest level, moved by r²SCAN's step from its k-point to the true top, and the gap of 4.9 eV is DD-RSH-CAM's by our DFT code. These values leave out spin–orbit coupling, which narrows the ground state's gap by 0.09 eV. DD-RSH-CAM's share of exact exchange falls from 100% at short range to 20% at long range, which is the inverse of the crystal's electronic permittivity, and is half way between at 0.4 Å.", "As the Fermi level rises through the gap, the defect's charge goes from +3 to −2. (+3/−2) lies 1.14 eV above the valence-band top and 3.77 eV below the conduction-band bottom. It takes more than one electron at once (negative U), and there the charge +2 lies 2.68 eV higher, +1 lies 1.30 eV higher, 0 lies 0.73 eV higher and −1 lies 0.92 eV higher.", "Counting from the valence-band top, the study from r²SCAN's energies, in HSE06's gap of 4.2 eV, has (+3/+2) at 0.30 eV; (+2/+1) at 0.39 eV; (+1/0) at 0.53 eV; (0/−1) at 0.73 eV; (−1/−2) at 1.18 eV; (−2/−3) at 3.55 eV. That puts (+3/+2) 3.86 eV, (+2/+1) 3.77 eV, (+1/0) 3.63 eV, (0/−1) 3.43 eV, (−1/−2) 2.98 eV and (−2/−3) 0.61 eV below HSE06's conduction-band bottom. Not all of that study's levels are settled.", "At a charge of −2, with two unpaired electrons and 94% of the atoms' spin on one Ni, it has 4 O at 1.91 to 2.01 Å, where Te had 4 O at 1.88 to 2.13 Å, and lies 0.3 Å off the site. At a charge of +3, with five unpaired electrons and 58% of the atoms' spin on one Ni and one O, it has 4 O at 1.85 to 1.98 Å, where Te had 4 O at 1.88 to 2.13 Å, and lies 0.7 Å off the site, and one O atom has moved 1.5 Å off its site.", "At a charge of +3, DD-RSH-CAM leaves a force of 4.6 eV/Å, net of any in the perfect cell, on an atom, so that state might gain up to some tenths of an eV by relaxing.", "Where Ni has a partly filled d or f shell, its levels are less sure, since its structures and spins are r²SCAN's, and a hybrid too can misplace such a shell. Not every starting structure settled in the search for a distortion that traps a hole at a charge of −4, so a lower state at a charge of −3 may have been missed.", "Another form of this crystal is 1 meV per atom lower, so this one may be unstable to a distortion that this supercell can't hold."]}, "run_times": {"this_property": ["Our DFT code, r²SCAN DFPT permittivity and Born charges with their ground state (12 atoms, 75 k-points, 75-point k-mesh for the density and further k-points of its own for the field's response): 7 s on 16 vCPUs (AMD EPYC).", "Our DFT code, RPA@r²SCAN dielectric matrix at one q-point with its ground state (12 atoms, 4 k-points, 754 empty bands, 150 eV screening cutoff): 12 s on 16 vCPUs (AMD EPYC).", "Our DFT code, DD-RSH-CAM single point (12 atoms, 32 k-points): 20 s on 16 vCPUs (AMD EPYC).", "Our DFT code, DD-RSH-CAM's screened stand-in single point with band energies (12 atoms, 32 k-points, bands at 2 k-points): 33 s on 16 vCPUs (AMD EPYC).", "Our DFT code, r²SCAN single point (12 atoms, 75 k-points): 4 s on 4 vCPUs (AMD EPYC).", "Our DFT code, HSE06 single point with band energies (12 atoms, 32 k-points, bands at 2 k-points): 31 s on 16 vCPUs (Intel Xeon).", "Our DFT code, r²SCAN single point with band energies (12 atoms, 108 k-points, bands at 4 k-points): 9 s on 4 vCPUs (Intel Xeon).", "Our DFT code, r²SCAN DFPT Γ-point phonons, permittivity and Born charges with their ground state (12 atoms, 75 k-points, 75-point k-mesh for the density and further k-points of its own for the field's response): 18 s on 16 vCPUs (AMD EPYC).", "pydefect, finite-size charge corrections, 68 runs: 1 to 3 s each on 4 vCPUs, summing to 2.3 min.", "Its runs, timed or not, include those on the perfect crystal, and the semilocal search for the defect's structures."]}}